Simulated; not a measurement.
{"compound": "Fe(C11H16BO2)(C5H5)", "formula": "C16H21BFeO2", "g_per_mol": 312.0, "ligands_with_charges_guessed_from_their_bond_lengths": {"C11H16BO2": "CC1(C)OB([c-]2cccc2)OC1(C)C, bound by 5 C", "C5H5": "c1cc[cH-]c1, bound by 5 C"}, "crystal": "The start is a measured structure (at 150 K, Anis Tlili et al., 2016, Chem.Commun. 52 7553; COD 7119183). As it's used here, it's in P2_1/c and is made of molecules, with 4 C16H21BFeO2 in a primitive cell.", "method": "Plane-wave PAW DFT in VASP 6.6.1, at 520 eV, without spin–orbit coupling. rev-vdW-DF2 relaxed the crystal, with its cell and in its starting symmetry unless a mode at Γ proved clearly unstable, and the free molecule. r²SCAN-D4, r²SCAN+rVV10 and, in all but the dearest crystals, PBE0-D4 are single points on those structures. The compound is taken to stay this crystal and to evaporate whole: melting, other crystal forms, the loss of a ligand and decomposition weren't calculated, so a value doesn't show that it can be sublimed. Each molecule is in a cube that keeps it over 9 Å from its images, with a dipole correction. The crystal's k-mesh is 2×2×1 for its energies, in a primitive cell of 7.5×12.6×15.8 Å, and repeats over at least 10.5 Å for its relaxation. PBE0's exact exchange is cut off at 7 Å in both phases. No larger or smaller molecule was tried in the vapour. Its vibrations weren't calculated, so it has no vapour pressure, and the crystal's stability is untested.", "known_errors": ["In a check against measurements, rev-vdW-DF2 met our marks for enthalpies and temperatures, but missed our mark for changes between like compounds. They're mostly halides, carbonyls, cyclopentadienyls and β-diketonates, with no amide or alkoxide. Some vibrations, single points and gases' shapes were redone after its first scores.", "On 69 measured crystals the enthalpy's mean error was 13% in rev-vdW-DF2, 13% in r²SCAN-D4, 19% in r²SCAN+rVV10 and 11% in PBE0-D4, with biases of +8%, +3%, +17% and +3%. Part of that is the measurements', as two of one compound differ by 13% on average, in the 39 that have several. In rev-vdW-DF2 the change between 92 like pairs was off by 14 kJ/mol (81% of its mean size), with the right sign in 40 of the 53 changes of 10 kJ/mol or more.", "On 29, the kelvins at which a measured pressure is reached were off by 8%, 12%, 8% and 12%, in that order of methods, and the pressures by a mean 1.0, 1.6, 1.0 and 1.7 powers of ten. For the 16 metal-organics, hypothetical packings included, log10 of the calculated pressure over the measured one averaged +1.2, +1.9, +0.1 and +2.4, and 9 M(acac)3's entropies of sublimation were 12 to 20% too high, which r²SCAN+rVV10's high enthalpies offset.", "Hypothetical packings were off by 24% in 25 enthalpies and 15% in 6 temperatures, in rev-vdW-DF2. The worst temperature, ZrBr4's, was off by -44%.", "A second DFT program, our DFT code, repeated 44 early crystals' static energies on the same structures. It differed by a mean 1.5% in r²SCAN+rVV10, but was always lower in rev-vdW-DF2: by 4 to 7% for compounds with carbon, and by up to 18% for halides.", "In small crystals, 680 eV (six tested) or finer grids (five) moved the static energies by 0.6% at most. Another 3 Å on the least vacuum and the mesh's least repeat (eleven) moved them by up to 0.3%, or 2% in SbI3. A larger cell for the vibrations moved six crystals' entropies by up to 1.6%, and their lowest optical modes by up to 7%, but in 39 whose first cell had forces of over 0.04 eV/Å it moved the entropy by up to 6%, and in 17 of those a low mode by 10 to 58%. ", "For a random 30 early molecules of over 35 atoms, a longer search of the gas's shapes, from another seed, gained at most 0.6 kJ/mol (0.3% of the static energy). "], "spin": {"net_unpaired_electrons": "0", "about": "No other spin of the crystal's own molecule was calculated."}, "sublimation": [{"change": "Fe(C11H16BO2)(C5H5), crystal → Fe(C11H16BO2)(C5H5), gas", "static_energy_kJ_per_mol": {"rev-vdW-DF2": 122.4, "r²SCAN-D4": 109.5, "r²SCAN+rVV10": 128.0, "PBE0-D4": 106.5, "range": "21.5 kJ/mol, 18% of their mean size"}, "enthalpy_at_298_K_kJ_per_mol_guessed_as_2RT_less": {"rev-vdW-DF2": 117.4, "r²SCAN-D4": 104.5, "r²SCAN+rVV10": 123.1, "PBE0-D4": 101.6, "range": "21.5 kJ/mol, 19% of their mean size"}}], "parts_of_the_first_static_energy_kJ_per_mol": {"parting_the_rigid_molecules_in_rev-vdW-DF2": 126.6, "their_relaxing_in_the_gas_in_rev-vdW-DF2": -4.3, "the_D4_term_of_r²SCAN-D4": 70.9, "the_D4_term_of_PBE0-D4": 115.0}, "in_rev-vdW-DF2": {"mean_bonds_Å": {"measured": {"Fe–C": 2.049}, "relaxed_crystal": {"Fe–C": 2.04}, "gas": {"Fe–C": 2.035}}, "crystal": {"density_g_per_cm3": 1.443, "short_contacts_between_molecules_Å": {"O···H": 2.37, "C···H": 2.78, "H···H": 2.25}, "space_group": "P2_1/c", "hall_symbol": "-P 2ybc", "cell_Å_and_degrees": [12.576, 7.474, 17.575, 90.0, 119.606, 90.0], "fractional_sites": "Fe 0.7579 0.3005 0.6448; O 0.8278 0.4445 0.4560; O 0.6370 0.5392 0.4273; C 0.8940 0.7496 0.4955; C 0.8598 0.6221 0.3537; C 0.5983 0.6108 0.2822; C 0.6410 0.8509 0.3929; C 0.8141 0.6258 0.4192; C 0.6729 0.6626 0.3785; C 0.7501 0.3746 0.7539; C 0.6761 0.4905 0.6815; C 0.8736 0.3835 0.7701; C 0.7543 0.5712 0.6534; C 0.8763 0.5052 0.7080; C 0.7911 0.0372 0.6309; C 0.6633 0.0658 0.5995; C 0.8274 0.1511 0.5825; C 0.6209 0.1986 0.5320; C 0.7223 0.2526 0.5203; B 0.7278 0.4119 0.4667; H 0.8895 0.8884 0.4728; H 0.8645 0.7496 0.5450; H 0.9895 0.7037 0.5259; H 0.9584 0.5922 0.3886; H 0.8458 0.7530 0.3212; H 0.8127 0.5190 0.3033; H 0.6187 0.6998 0.2411; H 0.5003 0.6225 0.2608; H 0.6167 0.4717 0.2716; H 0.5412 0.8617 0.3640; H 0.6710 0.9498 0.3609; H 0.6834 0.8843 0.4626; H 0.7189 0.2913 0.7899; H 0.5773 0.5075 0.6504; H 0.9510 0.3094 0.8204; H 0.7244 0.6610 0.5977; H 0.9563 0.5394 0.7023; H 0.8499 0.9459 0.6832; H 0.6086 0.9999 0.6236; H 0.9196 0.1629 0.5921; H 0.5288 0.2543 0.4976"}, "gas": {"Fe(C11H16BO2)(C5H5)": {"search": "The learned potential OrbMol-v2 relaxed 24 shaken starts, with any groups turned, and no other isomer tried. DFT relaxed the shape that it has in the crystal's start, and the potential's lowest. They ended within 0.3 kJ/mol. One ring was then turned halfway to its next atom and it was relaxed again, which gained under 0.3 kJ/mol, if anything.", "ligand_atoms_at_bonding_distance": "Fe has 10 C", "dipole_D": 1.64, "structure_Å": "Fe 0.868 1.329 1.152; O 0.153 -2.044 -0.925; O -1.827 -0.914 -0.577; C -0.102 -1.278 -3.189; C -0.469 -3.684 -2.601; C -2.822 -3.056 -1.000; C -2.976 -1.214 -2.693; C -0.646 -2.245 -2.138; C -2.093 -1.879 -1.648; C 2.269 2.742 0.738; C 1.045 3.354 1.165; C 1.989 1.955 -0.427; C 0.007 2.946 0.264; C 0.592 2.084 -0.719; C 1.603 0.242 2.714; C 0.327 0.805 3.045; C 1.435 -0.580 1.556; C -0.627 0.331 2.091; C 0.048 -0.539 1.156; B -0.545 -1.162 -0.119; H -0.237 -0.232 -2.876; H 0.975 -1.462 -3.314; H -0.596 -1.419 -4.162; H 0.573 -3.844 -2.912; H -1.121 -3.896 -3.463; H -0.700 -4.397 -1.799; H -3.123 -3.806 -1.747; H -3.727 -2.680 -0.502; H -2.192 -3.546 -0.243; H -3.958 -0.986 -2.254; H -3.132 -1.886 -3.552; H -2.536 -0.276 -3.055; H 3.236 2.837 1.228; H 0.920 3.994 2.036; H 2.704 1.346 -0.977; H -1.044 3.217 0.330; H 0.055 1.588 -1.525; H 2.539 0.433 3.234; H 0.127 1.497 3.862; H 2.219 -1.128 1.037; H -1.682 0.597 2.050"}}}, "run_times": ["r²SCAN single point on a molecule, to choose its spin, in VASP (41 atoms): 74 s on 16 vCPUs (Intel Xeon).", "rev-vdW-DF2 relaxation of a crystal and its cell in VASP (164 atoms): 1,742 s on 16 vCPUs (AMD EPYC).", "single points on a crystal, up to r²SCAN+rVV10, in VASP (164 atoms): 472 s on 16 vCPUs (Intel Xeon).", "single points on a crystal, up to PBE0, in VASP (164 atoms): 3,368 s on 16 vCPUs (Intel Xeon).", "rev-vdW-DF2 single point on a molecule in its crystal's shape, in VASP (41 atoms): 270 s on 16 vCPUs (AMD EPYC).", "a search of a molecule's shapes, with the learned potential OrbMol-v2 (41 atoms): 109 s on 8 vCPUs (Intel Xeon).", "rev-vdW-DF2 relaxation of a molecule in VASP, 3 runs (41 atoms): 1,959 to 2,692 s each on 16 vCPUs (AMD EPYC, Intel Xeon).", "single points on a molecule, up to r²SCAN+rVV10, in VASP (41 atoms): 453 s on 16 vCPUs (Intel Xeon).", "single points on a molecule, up to PBE0, in VASP (41 atoms): 414 s on 16 vCPUs (AMD EPYC)."]}